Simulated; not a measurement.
{"formula": "CoFe(PO4)2", "space_group": "P1", "property": "orbital make-up of the electronic states", "method": {"name": "r²SCAN+U (U = 2.3 eV on Co and 2.5 eV on Fe), with Löwdin's projections of the states", "program": "our DFT code", "known_error": "In our tests on eleven compounds of Cr to Ni, VASP's U, which acts on other orbitals than our DFT code's, gave the d states 1 to 9 points more of the valence edge, in one made the lowest empty state another band's, and moved the d states' centre up by up to 0.4 eV and the anion's p down by up to 0.6 in the five where those were compared, while another choice of orbitals often changes a share by 10 to 60% of itself."}, "notes": ["Our DFT code projects the states on free atoms' orbitals, made orthogonal by Löwdin's method, and our own script averages over energy, so counts and shares are approximate.", "A shell's centre is the mean energy of the middle 80% of its filled states, over all its element's atoms, and its marks are the means around their 10% and 90% points. Its count includes its share of the bonds, so a formally empty shell has one too.", "What a shell has below the lowest energy that is counted, as in the 2s bands of N, O and F, is left out, so its count can be short.", "Energies are from the valence-band top, and states are counted down to −12 eV. A shell may have gaps between its marks, so its centre is a mean and needn't be a level. Weight in a distant band can pull a mark far out, and the centre too.", "The U lowers the filled states of the shell that it acts on and raises the empty ones, so these figures depend on its size.", "The shares of the highest filled and the lowest empty state are means over any states that are degenerate with them. Those within 0.3 eV can differ, since a flatter band nearby can outweigh that state.", "The rest of the states lies in shells that aren't named, such as most elements' outer s, or in no orbital, as between the atoms. Most metals' empty p shells aren't projected on, so their neighbours' counts and shares take in part of that weight.", "The remaining notes are on the crystal's structure and ground state.", "In our tests on oxides, the gap in r²SCAN with a U missed measured ones by 0.5 eV on average, and was about as often too wide as too narrow.", "r²SCAN+U can choose the wrong magnetic order, or give one to a crystal that really has none.", "With a U, an order of the d orbitals can distort a crystal far more than it really does."], "caution": "The crystal's structure or ground state is in some doubt; see the notes after the results.", "values": {"filled_shells": {"Co 3d": {"electrons_per_atom": 6.8, "centre_eV": -4.85, "lower_mark_eV": -7.3, "upper_mark_eV": -1.4}, "Fe 3d": {"electrons_per_atom": 5.6, "centre_eV": -5.53, "lower_mark_eV": -7.6, "upper_mark_eV": -1.6}, "P 3p": {"electrons_per_atom": 1.0, "centre_eV": -5.15, "lower_mark_eV": -7.2, "upper_mark_eV": -2.3}, "O 2p": {"electrons_per_atom": 5.1, "centre_eV": -2.96, "lower_mark_eV": -7.1, "upper_mark_eV": -0.5}}, "shares_within_0.3_eV_of_the_valence_band_top_percent": {"O 2p": 90, "Fe 3d": 4, "Co 3d": 4, "the rest": 2}, "shares_within_0.3_eV_of_the_conduction_band_bottom_percent": {"Co 3d": 67, "O 2p": 30, "Fe 3d": 1, "the rest": 1}, "shares_of_the_highest_filled_state_percent": {"O 2p": 99, "the rest": 1}, "shares_of_the_lowest_empty_state_percent": {"Co 3d": 70, "O 2p": 27, "Fe 3d": 1, "P 3p": 1, "the rest": 1}, "other_spins_edge_below_the_valence_band_top_eV": 0.01, "other_spins_edge_above_the_conduction_band_bottom_eV": 0.16, "top_and_bottom_have_opposite_spins": true}, "structure": {"cell": {"a": 8.273, "b": 8.296, "c": 8.314, "alpha": 62.08, "beta": 62.14, "gamma": 62.23}, "sites": [["Co", "1a", 0, 0, 0], ["Co", "1a", 0.1445, 0.1454, 0.1435], ["Co", "1a", 0.6472, 0.6464, 0.6451], ["Fe", "1a", 0.2916, 0.2913, 0.2899], ["Fe", "1a", 0.5017, 0.5, 0.4994], ["Fe", "1a", 0.7927, 0.7926, 0.7903], ["P", "1a", 0.0988, 0.6943, 0.3942], ["P", "1a", 0.1949, 0.5993, 0.8949], ["P", "1a", 0.3954, 0.0971, 0.6932], ["P", "1a", 0.6006, 0.8968, 0.1934], ["P", "1a", 0.6945, 0.3967, 0.0958], ["P", "1a", 0.8975, 0.1942, 0.5974], ["O", "1a", 0.0413, 0.6431, 0.8173], ["O", "1a", 0.0521, 0.2065, 0.3945], ["O", "1a", 0.0853, 0.8971, 0.2392], ["O", "1a", 0.1424, 0.5382, 0.3208], ["O", "1a", 0.1524, 0.754, 0.9704], ["O", "1a", 0.2059, 0.396, 0.0493], ["O", "1a", 0.2392, 0.0828, 0.8952], ["O", "1a", 0.2544, 0.6526, 0.4684], ["O", "1a", 0.3235, 0.1395, 0.5362], ["O", "1a", 0.3972, 0.0498, 0.2046], ["O", "1a", 0.3991, 0.5854, 0.7412], ["O", "1a", 0.4681, 0.2539, 0.6517], ["O", "1a", 0.5394, 0.3214, 0.1374], ["O", "1a", 0.5511, 0.8948, 0.7075], ["O", "1a", 0.5876, 0.7418, 0.3959], ["O", "1a", 0.6492, 0.8204, 0.038], ["O", "1a", 0.6497, 0.4702, 0.2523], ["O", "1a", 0.7075, 0.5522, 0.8935], ["O", "1a", 0.7428, 0.3975, 0.5833], ["O", "1a", 0.7556, 0.973, 0.1536], ["O", "1a", 0.8204, 0.0403, 0.6405], ["O", "1a", 0.8952, 0.708, 0.5486], ["O", "1a", 0.8979, 0.243, 0.0815], ["O", "1a", 0.9717, 0.1525, 0.7528]], "relaxed_in": "r²SCAN+U (U = 2.3 eV on Co and 2.5 eV on Fe)", "starting_structure": "a calculated one from the Alexandria database"}, "ground_state": {"method": "r²SCAN+U", "program": "our DFT code", "energy_above_hull_meV_per_atom": 68, "magnetic_order": "ferrimagnetic", "kind_of_order_is_decided_in_this_method": false}, "notes_on_the_results": {"notes": ["The remaining notes are on the crystal's structure and ground state.", "The crystal's structure is within 0.1 Å of space group R3.", "The crystal's relaxation began in space group R3 with 36 atoms in the primitive cell, and didn't keep that symmetry.", "The magnetic order is undecided, since the runs disagree on how the lowest states rank.", "Against the structure on which the magnetic orders were first compared, the lowest one's relaxation strains the crystal by up to 2.3% and shifts atoms by up to 0.09 Å.", "The electrons with a U may settle in several states, and this is the lowest that a search found in this cell."]}, "run_times": {"this_property": ["Our DFT code, r²SCAN+U single point with density of states (36 atoms, 5×5×5 k-mesh, 8×8×8 k-mesh for the density of states, spin-polarised): 29 min on 16 vCPUs (Intel Xeon)."]}}